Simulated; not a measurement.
{"formula": "Sr2MnNbO6", "space_group": "C2/c", "property": "altermagnetism and spin splitting", "method": {"name": "r²SCAN+U (U = 1.7 eV on Mn)", "program": "dft", "known_error": "Its classing of a given order agreed with a second analysis for all 137 antiferromagnets in our tests, so it is as sure as the calculated order and structure."}, "notes": ["In the calculated order, spins are opposed in all of the Mn–Mn pairs at 5.59 Å and in none at 5.68 Å. The real crystal's pattern can be another.", "The remaining notes are on the crystal's structure and ground state.", "In our tests on oxides, the gap in r²SCAN with a U missed measured ones by 0.5 eV on average, and was about as often too wide as too narrow.", "r²SCAN+U can choose the wrong magnetic order, or give one to a crystal that really has none."], "values": {"is_altermagnet": false, "largest_spin_moment_within_a_sphere_μB": 3.34, "best_other_order_less_best_altermagnet_meV_per_magnetic_atom": -19}, "structure": {"cell": {"a": 9.637, "b": 5.678, "c": 9.622, "beta": 107.59}, "sites": [["Sr", "8f", 0.1249, 0.2506, 0.6253], ["Mn", "4c", 0.25, 0.25, 0], ["Nb", "4e", 0, 0.2602, 0.25], ["O", "8f", 0.1049, 0.0307, 0.3872], ["O", "8f", 0.1144, 0.4778, 0.8832], ["O", "8f", 0.1519, 0.2729, 0.1484]], "relaxed_in": "r²SCAN+U (U = 1.7 eV on Mn)", "starting_structure": "a calculated one from the Materials Project"}, "ground_state": {"method": "r²SCAN+U", "program": "dft", "energy_above_hull_meV_per_atom": 0, "magnetic_order": "antiferromagnetic"}, "notes_on_the_results": {"notes": ["It isn't an altermagnet, since a translation takes one spin's atoms to the other's, which makes the two spins' bands the same at every k-point. Of the orders that were searched, the best altermagnet lies 19 meV per Mn higher. That compares the best order of each sort on the structure and k-points of the search's rougher runs, and so leaves out what each gains by relaxing."]}}